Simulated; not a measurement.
{"formula": "BaSnGeO5", "space_group": "C2/c", "property": "surface energy and band edges", "of": {"face": "(1 0 0)", "termination": "O, with O at 0.61 Å and BaSnGeO at 1.23 Å beneath it as cut"}, "method": {"name": "r²SCAN on a slab, with HSE06 for the band edges that are marked so", "program": "dft", "known_error": "In our tests on ten faces, ionisation energies were on average 0.4 eV off in HSE06 and 0.8 in r²SCAN, and up to 1.1 and 1.7 too low (MgO), and seven faces' affinities 0.3 and 0.4 eV off on average, and up to 0.9 and 1.2; the surface energy is untested."}, "notes": ["The band edges are the crystal's own, and leave out the face's states in the gap.", "The cut breaks 5.6 Ba–O (2.66 Å) and 5.6 Sn–O (2.17 Å) bonds per nm², for the two new faces together.", "The slab is bare and stoichiometric. A learned potential (PET-OMat) chose its cut and starting positions, from which r²SCAN relaxed it, with its middle held. A reconstruction may have been missed.", "The values leave out spin–orbit coupling.", "The remaining notes are on the crystal's structure and ground state.", "The gap in r²SCAN is typically 20 to 30% too narrow, by our tests."], "values": {"surface_energy_J_per_m2": 0.49, "ionisation_energy_eV": 6.68, "electron_affinity_eV": 3.66, "ionisation_energy_hse06_eV": 7.47, "electron_affinity_hse06_eV": 3.41, "gap_at_face_eV": 2.67, "filled_surface_states_above_valence_top_eV": 0.35, "tensile_surface_stress_averaged_over_directions_N_per_m": 1.6, "outer_atoms_move_out_from_slab_middle_A": {"O": -0.19}}, "structure": {"cell": {"a": 7.101, "b": 9.57, "c": 7.412, "beta": 113.46}, "sites": [["Ba", "4e", 0, 0.3382, 0.25], ["Sn", "4a", 0, 0, 0], ["Ge", "4e", 0, 0.6918, 0.25], ["O", "4e", 0, 0.0688, 0.25], ["O", "8f", 0.096, 0.2026, 0.6099], ["O", "8f", 0.1896, 0.4205, 0.9142]], "relaxed_in": "r²SCAN", "starting_structure": "a calculated one from the Alexandria database", "slab": {"atoms": 96, "thickness_A": 19.5, "surface_cell": {"a": 7.41, "b": 9.57, "gamma": 90.0}}}, "ground_state": {"method": "r²SCAN", "program": "dft", "energy_above_hull_meV_per_atom": 19, "magnetic_order": "none"}, "run_times": {"this_property": ["The learned potential PET-OMat, first guess at the structure, which DFT may not use (16 atoms): 7 s on 4 vCPUs (AMD EPYC).", "The learned potential PET-OMat, screening and relaxations of candidate slabs, 2 runs (at most 128 atoms): 3.7 min (1 face) and 14 min (14 faces) on 16 vCPUs (AMD EPYC).", "r²SCAN relaxation in a fixed cell, 4 runs (cell with vacuum): from 20 s (32 atoms, 9 k-points, 5 steps) to 55 s (96 atoms, 6 k-points, 6 steps) on 16 vCPUs (AMD EPYC), summing to 2.2 min.", "r²SCAN single point, 5 runs (cell with vacuum): from 10 s (32 atoms, 12 k-points) to 37 s (96 atoms, 9 k-points) on 16 vCPUs (AMD EPYC), summing to 1.7 min.", "r²SCAN single point, 3 runs: from 20 s (16 atoms, 72 k-points) to 26 s (32 atoms, 6 k-points, cell with vacuum) on 4 vCPUs (AMD EPYC), summing to 66 s.", "r²SCAN single point with band energies, 2 runs (cell with vacuum): 45 s (48 atoms, 12 k-points, bands at 29 k-points) and 73 s (96 atoms, 9 k-points, bands at 14 k-points) on 16 vCPUs (AMD EPYC).", "r²SCAN single point with band energies, 2 runs (16 atoms, bands at 1 k-point): 10 s (24 k-points) and 12 s (45 k-points) on 4 vCPUs (AMD EPYC).", "HSE06 single point with band energies (16 atoms, 24 k-points, bands at 2 k-points): 25 s on 16 vCPUs (AMD EPYC).", "HSE06 single point, 2 runs (cell with vacuum): 55 s (32 atoms, 6 k-points) and 77 s (64 atoms, 4 k-points) on 16 vCPUs (AMD EPYC).", "Together these used 7.2 vCPU-hours.", "These runs were for 2 cuts of its faces together."]}}